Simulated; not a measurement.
{"formula": "Rb2RhCl4F2", "space_group": "C2/m", "property": "magnetic ground state among collinear orders", "method": {"name": "r²SCAN+rVV10", "program": "dft", "known_error": "On insulators without a U in our tests, it told rightly whether a magnet has a net moment or is an antiferromagnet in 124 of 135, missed measured ordered moments by 0.4 μB on average, and gave an order to 9 of 22 that really have none. Its competing phases and elements may have used any of our builds. Put on one zero, their energies agreed within 0.13 meV per atom in nine of ten, but about one magnetic run in fifty ended in another state."}, "notes": ["The moments are spins alone, and a site's is that within a sphere whose radius is about 0.4 of its atom's shortest bond. That holds only a third to three quarters of a 4d or 5d ion's spin.", "Without a U, the gap in r²SCAN+rVV10 of a compound with moments on an open d shell can be several times too narrow."], "caution": "Some of these results are doubtful; see the notes after them.", "values": {"magnetic_order": "ferromagnetic", "kind_of_order_is_decided_in_this_method": false, "net_moment_μB_per_formula_unit": 1.0, "magnetisation_T": 0.054, "site_moments_μB": {"Rh": 0.56, "F": 0.07}, "list_of_orders": [{"order": "parallel spins", "energy_meV_per_magnetic_atom": 0}, {"order": "spins opposed in half of the Rh–Rh pairs at 6.66 Å, half at 6.70 Å and none at 6.89 Å", "energy_meV_per_magnetic_atom": 0.3}, {"order": "spins opposed in half of the Rh–Rh pairs at 6.66 Å, half at 6.70 Å and all at 6.89 Å", "energy_meV_per_magnetic_atom": 0.5}, {"order": "spins opposed in all of the Rh–Rh pairs at 6.66 Å, none at 6.70 Å and all at 6.89 Å", "energy_meV_per_magnetic_atom": 0.7}]}, "structure": {"cell": {"a": 11.46, "b": 6.794, "c": 6.889, "beta": 126.46}, "sites": [["Rb", "4i", 0.2491, 0, 0.7062], ["Rh", "2a", 0, 0, 0], ["Cl", "8j", 0.0277, 0.241, 0.791], ["F", "4i", 0.2049, 0, 0.2514]], "relaxed_in": "r²SCAN+rVV10", "starting_structure": "a calculated one from the Alexandria database"}, "ground_state": {"method": "r²SCAN+rVV10", "program": "dft", "energy_above_hull_meV_per_atom": 34}, "notes_on_the_results": {"notes": ["By their coarse meshes of k-points, the list's energies can be several meV off.", "The lowest orders that were compared lie within 1 meV per magnetic atom of each other, so in this method the crystal would order only below about 10 K, if at all, unless other pairs of spins couple more strongly.", "The magnetic order is undecided, since the lowest states are too close to rank with confidence. One of them has opposed spins and no net moment, and the values are for another.", "This is the lowest state found from 11 collinear starts. The list's distances and energies, per Rh, are from rougher runs with fewer k-points, on the structure relaxed from parallel spins. With the full k-points, and relaxed only where that promised a gain, the best other state lies 0.3 meV per Rh higher. The gap depends on the order: in r²SCAN+rVV10 and on the same k-points, another state, with opposed spins and no net moment, has a gap that is 0.12 eV wider. The list leaves out further states, from +0.8 up.", "The ground state leaves out spin–orbit coupling, which is strong on Rh, and can change or remove the moments, and with them the order and any gap."]}}